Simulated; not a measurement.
{"formula": "ScPd2Si2", "space_group": "P4/nmm", "property": "relaxed structure and formation energy", "method": {"name": "r²SCAN", "program": "dft", "known_error": "On alloys and other crystals with few anions or none in our tests, it missed measured formation enthalpies by 0.05 eV per atom and volumes by 1.5% on average. Its competing phases and elements may have used any of our builds. Put on one zero, their energies agreed within 0.13 meV per atom in nine of ten, but about one magnetic run in fifty ended in another state."}, "notes": ["The hull is built from a list of measured and predicted phases of these elements, in the same method. Most of those were relaxed by a learned potential and then loosely by DFT, which in a few left the potential's cell as it was.", "In our tests the cohesive energies of 22 transition metals missed by 0.4 eV per atom on average, and a compound carries its elements' errors in proportion.", "The states at the Fermi level are averaged over about 0.1 eV.", "A label such as Pd1 counts that element's sites, in the structure's order.", "The formation energy is relative to hcp Sc (ferromagnetic in r²SCAN, unlike the real metal; the moments lower that metal by about 40 meV per Sc atom), fcc Pd (ferromagnetic in r²SCAN, unlike the real metal; the moments lower that metal by about 10 meV per Pd atom) and diamond Si."], "structure": {"origin_choice": 2, "cell": {"a": 3.948, "c": 10.335}, "sites": [["Sc", "2c", 0.25, 0.25, 0.2426], ["Pd", "2a", 0.75, 0.25, 0], ["Pd", "2c", 0.25, 0.25, 0.6351], ["Si", "2b", 0.75, 0.25, 0.5], ["Si", "2c", 0.25, 0.25, 0.8614]], "relaxed_in": "r²SCAN", "before_relaxation": {"source": "a guess, made by putting other elements into a known structure and scaling its cell", "space_group": "P4/nmm", "origin_choice": 2, "cell": {"a": 4.08, "c": 9.854}, "sites": [["Sc", "2c", 0.25, 0.25, 0.2497], ["Pd", "2a", 0.75, 0.25, 0], ["Pd", "2c", 0.25, 0.25, 0.628], ["Si", "2b", 0.75, 0.25, 0.5], ["Si", "2c", 0.25, 0.25, 0.8636]]}}, "values": {"formation_energy_eV_per_atom": -0.78, "energy_above_hull_meV_per_atom": 66, "cohesive_energy_eV_per_atom": 5.09, "band_gap_eV": 0.0, "states_at_fermi_level_per_eV_per_atom": 0.51, "unenhanced_sommerfeld_coefficient_mJ_per_K2_per_mol_of_atoms": 1.2, "density_g_per_cm3": 6.47, "volume_Å3_per_atom": 16.11, "magnetic_order": "none", "dimensions_of_bonding": 3, "is_polar": false, "nearest_neighbours_Å": {"Pd–Si": 2.34, "Sc–Si": 2.99}, "neighbours": {"Sc": "8 Si (4 at 2.99 and 4 at 3.31 Å) and 8 Pd (4 at 3.06 and 4 at 3.19 Å)", "Pd1": "4 Si at 2.44 Å, 4 Pd at 2.79 Å and 4 Sc at 3.19 Å [distorted cuboctahedron]", "Pd2": "5 Si (1 at 2.34 and 4 at 2.42 Å) and 4 Sc at 3.06 Å", "Si1": "4 Pd at 2.42 Å, 4 Si at 2.79 Å and 4 Sc at 3.31 Å [distorted cuboctahedron]", "Si2": "5 Pd (1 at 2.34 and 4 at 2.44 Å) and 4 Sc at 2.99 Å"}, "shortest_distances_of_other_pairs_Å": {"Sc–Sc": 3.95}, "lowest_mixture_of_other_formulas": [{"formula": "ScPd6Si4", "space_group": "P-6m2", "share_of_atoms": 0.508, "formation_energy_eV_per_atom": -0.755, "structure_is_from": "Alexandria"}, {"formula": "Sc5Pd4Si6", "space_group": "Immm", "share_of_atoms": 0.462, "formation_energy_eV_per_atom": -0.992}, {"formula": "Si", "share_of_atoms": 0.031}], "energy_above_that_mixture_meV_per_atom": 62}, "notes_on_the_results": {"notes": ["DFT reaches this structure both by itself and after a learned potential has taken the relaxation's first steps. No distortion of lower symmetry was looked for, except any that an order of spins or orbitals brings, so the crystal may be unstable against one.", "The crystal lies 66 meV per atom above another structure of this formula, one built by analogy with a form of LuPd₂Si₂, in space group I4/mmm. That structure has a formation energy of −0.845 eV per atom and 16.0 Å³ per atom, and is listed with 5 atoms in its primitive cell. On its own mesh of k-points, that structure's gap is zero in r²SCAN.", "No lower state came from starting with parallel or opposed spins."]}, "run_times": {"relaxation_and_ground_state": ["The learned potential PET-MAD, first guess at the structure, which DFT may not use (10 atoms): 13 s on 4 vCPUs (Intel Xeon).", "r²SCAN single point, 11 runs: from 10 s (10 atoms, 196 k-points, light settings) to 47 s (20 atoms, 98 k-points, spin-polarised, light settings) on 4 vCPUs (Intel Xeon), summing to 3.9 min.", "r²SCAN single point, 2 runs (20 atoms, spin-polarised, light settings): 13 s (100 k-points) and 31 s (128 k-points) on 16 vCPUs (Intel Xeon).", "r²SCAN relaxation (10 atoms, 256 k-points, 5 steps): 14 s on 16 vCPUs (Intel Xeon).", "r²SCAN relaxation (10 atoms, 100 k-points, 6 steps): 23 s on 4 vCPUs (Intel Xeon).", "r²SCAN single point with band energies (10 atoms, 294 k-points, bands at 149 k-points): 12 s on 16 vCPUs (Intel Xeon).", "Together these used 37 vCPU-minutes."]}}